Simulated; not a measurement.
{"formula": "Ba4Hg3Tl", "space_group": "I4/mmm", "property": "optical response and colour of a metal", "method": {"name": "r²SCAN", "program": "dft", "known_error": "In our tests on 21 metals, its reflectance near 633 nm missed the measured one by 4 percentage points in the median, but by 19 to 28 in copper, TiN and AuAl₂, and in an earlier test by 38 in VN."}, "notes": ["The spectrum is that of independent particles, without local fields or spin–orbit coupling. The free electrons' damping isn't calculated, but taken as 0.1 eV. The transitions between bands are smeared by 0.1 eV, and their lifetimes, which would smooth peaks and dips, are left out.", "A reflectance is a flat surface's at normal incidence, and the colour is that of its mirror reflection in daylight. They and ε are means over polarisations. The film is free-standing and has that mean ε, and the sunlight is AM1.5G. The sphere is far smaller than the wavelength, and a value for a range is a mean over photon energy. The dip is the lowest clear local minimum from 390 to 750 nm, and its place is only rough.", "The lowest plasmon is taken as the first energy at which ε₁ rises through zero with an ε₂ under 2, or under 5 if that zero is sharp. The strongest peak of energy loss can lie far higher."], "structure": {"cell": {"a": 5.93, "c": 16.735}, "sites": [["Ba", "8g", 0, 0.5, 0.1262], ["Hg", "2a", 0, 0, 0], ["Hg", "4e", 0, 0, 0.2509], ["Tl", "2b", 0, 0, 0.5]], "relaxed_in": "r²SCAN", "starting_structure": "a calculated one from the Alexandria database"}, "values": {"unscreened_plasma_energy_of_free_electrons_eV": 3.86, "polarisation_of_plasmon_and_onset": "none, as they are those of the mean ε", "lowest_plasmon_eV": 6.21, "interband_onset_eV": null, "reflectance_percent": {"450 nm": 68, "550 nm": 65, "633 nm": 65, "650 nm": 65}, "permittivity_at_633_nm": {"ε1": -9.1, "ε2": 12}, "dip_in_reflectance": {"wavelength_nm": 390, "reflectance_percent": 49}, "interband_ε2": {"0.5 eV": 55, "0.75 eV": 34, "1 eV": 28, "1.25 eV": 21, "1.5 eV": 16, "2 eV": 11, "3 eV": 3.0, "5 eV": 3.5}, "plasmonic_quality_−ε1/ε2_at_633_nm": 0.77, "colour_CIELAB": {"L*": 84, "a*": 0, "b*": -1, "C*": 1}, "sunlight_absorbed_by_an_opaque_piece_percent": 33, "daylight_through_a_10_nm_film_percent": 39, "width_of_hyperbolic_range_eV": 0.0, "absorption_of_a_small_sphere_in_water_um2_per_um3": {"400 to 700 nm": 42, "700 to 1350 nm": 6.3}, "mean_interband_ε2_from_800_to_2500_nm": 28}, "ground_state": {"method": "r²SCAN", "program": "dft", "energy_above_hull_meV_per_atom": 1, "magnetic_order": "none"}, "notes_on_the_results": {"notes": ["The free electrons' plasma energy is 3.86 eV (3.8 across c and 3.9 along c). The mean ε₁ first rises through zero at 3.69 eV, but with an ε₂ of 2.2 that is too damped to count as a plasmon. With such a loss a zero counts only if its width is under a fifth of its energy, and this one's width is 0.82 eV. The lowest zero that is sharp, or has little loss, is the plasmon at 6.21 eV. By axis, the lowest plasmons are: 6.23 eV (a zero at 3.68 eV is too damped) across c and 3.69 eV along c.", "Up to 8 eV, the mean ε₂ of the transitions between bands has local peaks of 5.7 at 4.3 eV and 2.3 at 6.9 eV. It is already over 1 at 0.3 eV, the lowest energy that is looked at, so no onset is given. A clear window, in which it stays under 1 just above the plasmon, is looked for only where the plasmon lies under 5 eV.", "Between 0.5 and 5 eV, a small sphere of it in water absorbs with its most prominent peak at 3.36 eV, where its cross-section for each volume is 133 μm² per μm³ and ε is −2.5 + 2.1i. The sphere's plasmon needs ε₁ near −3.5 and a small ε₂.", "From 7.00 eV to 7.15 eV, ε₁ is negative for one polarisation and positive for another, and that is the widest of several such stretches. But to count as hyperbolic it has to be larger in size than ε₂ in both, and no such range is 0.05 eV wide. Within that stretch it comes nearest at 7.06 eV, where ε is −0.10 + 2.3i across c and 0.09 + 2.1i along c."]}, "run_times": {"this_property": ["r²SCAN single point with independent-particle optics (8 atoms, 243 k-points, 155 bands, k·p interpolation between the k-points): 2.2 min on 4 vCPUs (Intel Xeon)."]}}